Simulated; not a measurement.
{"formula": "Ca2Pt4AgSn3", "space_group": "P-4m2", "property": "Mössbauer parameters", "of": {"nucleus": "119Sn"}, "method": {"name": "r²SCAN", "program": "dft", "known_error": "In our tests its isomer shifts missed 27 measured ones by 0.12 mm/s on average, and its splittings were typically a quarter off, and too large for tin(II)."}, "notes": ["The parameters are for atoms at rest. Velocities are for the γ ray of 23.87 keV. The splitting has the sign of eQVzz, for the excited level's tabulated quadrupole moment Q of −132 mb (Stone, IAEA, INDC(NDS)-0833, 2021). A site's number counts its element's sites in the structure's order.", "The isomer shift is against CaSnO₃ or SnO₂, from the density at the nucleus by a straight line that is fitted to the measured shifts of 27 sites. How well it ranks similar crystals hasn't been tested.", "Spin–orbit coupling is left out, which can move the gradients at and beside Pt and Sn. In our tests it moved some heavy elements' by next to nothing, and Bi's in Bi₂Se₃ by over half."], "structure": {"cell": {"a": 4.287, "c": 11.703}, "sites": [["Ca", "2g", 0, 0.5, 0.2615], ["Pt", "1a", 0, 0, 0], ["Pt", "1b", 0.5, 0.5, 0], ["Pt", "2g", 0, 0.5, 0.6462], ["Ag", "1c", 0.5, 0.5, 0.5], ["Sn", "1d", 0, 0, 0.5], ["Sn", "2g", 0, 0.5, 0.8663]], "relaxed_in": "r²SCAN", "starting_structure": "a calculated one from the Alexandria database"}, "values": {"sites": {"Sn1": {"isomer_shift_mm_per_s": 1.79, "quadrupole_splitting_mm_per_s": 0.6, "Vzz_1e21_V_per_m2": -7.21, "asymmetry": 0, "Vzz_axis": "along c"}, "Sn2": {"isomer_shift_mm_per_s": 1.59, "quadrupole_splitting_mm_per_s": 0.8, "Vzz_1e21_V_per_m2": -9.6, "asymmetry": 0.05, "Vzz_axis": "along c (towards a neighbouring Pt)"}}, "mean_isomer_shift_mm_per_s": 1.66}, "ground_state": {"method": "r²SCAN", "program": "dft", "energy_above_hull_meV_per_atom": 78, "magnetic_order": "none"}, "notes_on_the_results": {"notes": ["By Löwdin's projections, Sn1's valence shell holds 1.51 s and 2.95 p electrons, of which the p orbital along the axis of Vzz holds 1.03 electrons, and the two across it 0.96 each on average; Sn2's valence shell holds 1.43 s and 2.93 p electrons, of which the p orbital along the axis of Vzz holds 0.99 electrons, and the two across it 0.97 each on average. These counts move charge from anions to cations, so they compare only between sites with like neighbours, and to about 0.03 electron. In our tests an imbalance of under 0.2 electron followed the gradient poorly. In a few test crystals an s electron was worth about +3.6 mm/s of shift, and a p electron −0.4."]}, "run_times": {"this_property": ["r²SCAN single point with electric field gradients (10 atoms, 1,960 k-points): 39 s on 16 vCPUs (Intel Xeon).", "r²SCAN single point with electric field gradients (10 atoms, 864 k-points): 1.8 min on 4 vCPUs (Intel Xeon).", "r²SCAN single point (10 atoms, 384 k-points): 28 s on 4 vCPUs (AMD EPYC).", "Together these used 19 vCPU-minutes."]}}